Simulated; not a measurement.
{"formula": "Ba2SnTeS5", "space_group": "Cmc2_1", "property": "orbital make-up of the electronic states", "method": {"name": "r²SCAN+rVV10, with Löwdin's projections of the states", "program": "our DFT code", "known_error": "In our tests on 61 crystals, our DFT code and VASP agreed within 0.05 eV on a centre and 1 point on a share nine times in ten, but another choice of orbitals often changes a share by 10 to 60% of itself, and typically moves a centre by 0.1 eV, or by 0.3 for an early metal's d and 0.7 for a metal's p."}, "notes": ["Our DFT code projects the states on free atoms' orbitals, made orthogonal by Löwdin's method, and our own script averages over energy, so counts and shares are approximate.", "A shell's centre is the mean energy of the middle 80% of its filled states, over all its element's atoms, and its marks are the means around their 10% and 90% points. Its count includes its share of the bonds, so a formally empty shell has one too.", "Energies are from the Fermi level, and states are counted down to −17 eV. A shell may have gaps between its marks, so its centre is a mean and needn't be a level. Weight in a distant band can pull a mark far out, and the centre too.", "Densities of states are of both spins, and are converged to about 5%, except beside narrow peaks and in dips. Those at the Fermi level are averaged over about 0.1 eV, so beside a steep edge they take in its tail.", "The rest of the states lies in shells that aren't named, such as most elements' outer s, or in no orbital, as between the atoms. Most metals' empty p shells aren't projected on, so their neighbours' counts and shares take in part of that weight.", "The empty d shell of Ba is projected on for the shares, and not for the counts.", "The d shell of Ba is wide enough to take in part of the neighbours' states, so its weight at the Fermi level can be too high.", "These states are calculated without spin–orbit coupling, which would split Ba 5p, Sn 5p and Te 5p."], "values": {"filled_shells": {"Ba 5p": {"electrons_per_atom": 6.0, "centre_eV": -13.16, "lower_mark_eV": -13.9, "upper_mark_eV": -12.2}, "Sn 5s": {"electrons_per_atom": 1.4, "centre_eV": -7.87, "lower_mark_eV": -13.9, "upper_mark_eV": -1.8}, "Sn 5p": {"electrons_per_atom": 2.0, "centre_eV": null, "lower_mark_eV": null, "upper_mark_eV": -1.9}, "Te 5s": {"electrons_per_atom": 1.9, "centre_eV": -11.91, "lower_mark_eV": -15.3, "upper_mark_eV": -5.1}, "Te 5p": {"electrons_per_atom": 3.5, "centre_eV": null, "lower_mark_eV": null, "upper_mark_eV": -0.8}, "S 3p": {"electrons_per_atom": 4.9, "centre_eV": -2.96, "lower_mark_eV": -5.7, "upper_mark_eV": -1.7}}, "states_at_the_fermi_level_per_eV_per_atom": 0.11, "mean_states_per_eV_per_atom_in_ranges_from_the_fermi_level": {"−1.5 to 0 eV": 0.15, "−0.3 to 0 eV": 0.13, "0 to 0.3 eV": 0.1, "0 to 1.5 eV": 0.14}, "shares_at_the_fermi_level_percent": {"S 3p": 36, "Te 5p": 24, "Sn 5s": 13, "Sn 5p": 11, "Ba 5d": 5, "Te 5s": 1, "the rest": 10}, "states_at_the_fermi_level_per_eV_per_atom_of_its_element": {"Ba 5d": 0.023, "Sn 5s": 0.13, "Sn 5p": 0.11, "Te 5s": 0.007, "Te 5p": 0.24, "S 3p": 0.072}}, "structure": {"cell": {"a": 4.601, "b": 17.375, "c": 12.555}, "sites": [["Ba", "4a", 0, 0.1064, 0], ["Ba", "4a", 0, 0.1376, 0.3642], ["Sn", "4a", 0, 0.4448, 0.2589], ["Te", "4a", 0, 0.2159, 0.6433], ["S", "4a", 0, 0.029, 0.6823], ["S", "4a", 0, 0.2893, 0.0509], ["S", "4a", 0, 0.3208, 0.3507], ["S", "4a", 0, 0.3524, 0.6783], ["S", "4a", 0, 0.481, 0.9249]], "relaxed_in": "r²SCAN+rVV10", "starting_structure": "a calculated one from the Alexandria database"}, "ground_state": {"method": "r²SCAN+rVV10", "program": "our DFT code", "energy_above_hull_meV_per_atom": 90, "magnetic_order": "none"}, "notes_on_the_results": {"notes": ["Part of Sn 5p lies far down, among the s bands, which pull its lower mark down to −13.5 eV, and can pull its centre too, which comes out at −6.04 eV, so neither is given as a value.", "Part of Te 5p lies far down, among the s bands, which pull its lower mark down to −10.2 eV, and can pull its centre too, which comes out at −4.38 eV, so neither is given as a value.", "Within 1.5 eV of the Fermi level the density of states, per eV and atom and averaged over about 0.1 eV, is highest (0.36) at +1.40 eV. Unaveraged, it is under 0.002, as in a gap or a very light band, from about −1.50 to −1.30 eV."]}, "run_times": {"this_property": ["Our DFT code, r²SCAN+rVV10 single point with density of states, 2 runs (18 atoms, 192 k-points, 1,350-point k-mesh for the density of states): 3.0 to 3.1 min each on 16 vCPUs (AMD EPYC).", "Of these, the runs added for the analysis of the shells (methods run: r²SCAN+rVV10) used 48 vCPU-minutes.", "Of these, the runs added for the analysis of the Fermi level (methods run: r²SCAN+rVV10) used 49 vCPU-minutes.", "A calculation may also rest on runs that weren't added for it."]}}